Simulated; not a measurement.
{"formula": "AgZr2(PO4)3", "space_group": "R-3c", "property": "Seebeck coefficient against doping and temperature", "of": {"carriers": "electrons"}, "method": {"name": "Boltzmann equation at a constant relaxation time, on HSE06's bands with spin–orbit coupling, as our own script fitted them to its levels and r²SCAN's", "program": "The DFT code and BoltzTraP2 26.3.1", "known_error": "In our only tests with gaps over 1 eV in r²SCAN, on three oxides and TiCoSb, whose gaps reach 2.2 eV, it fell short of all 14 measured coefficients, typically by a third."}, "notes": ["BoltzTraP2 interpolated the bands from 34 k-points that symmetry leaves distinct, and misses further points near the edges by about 4 meV.", "Each mass is that of one parabolic band with as many electrons and the same conductivity or Seebeck coefficient.", "The values without an axis are for grains of all orientations side by side.", "While one sign of carrier conducts, the coefficient depends on how the relaxation time changes with energy, and not on its length. The second set of values has scattering in proportion to the density of states, which in doped crystals missed measurements by more, nearly always falling short, and sometimes had the wrong sign.", "Doping only moves the Fermi level in the static crystal's bands, which is crude at 10²¹ per cm³. Phonon drag and polarons are left out, and whether the crystal can be so doped or so heated isn't calculated.", "The remaining notes are on the crystal's structure and ground state.", "r²SCAN puts Cu's and Ag's filled d levels too high, so such a compound's gap is typically 0.8 to 1.5 eV too narrow, and can close."], "caution": "Some of these results are doubtful; see the notes after them.", "values": {"net_doping_per_cm3": [1e+18, 1e+19, 1e+20, 1e+21], "seebeck_coefficient_microvolt_per_K": {"300 K": [-722, -524, -325, -125], "600 K": [-783, -585, -387, -190], "900 K": [-826, -628, -430, -234]}, "seebeck_coefficient_with_scattering_by_density_of_states_microvolt_per_K": {"300 K": [-677, -478, -282, -96], "600 K": [-763, -564, -366, -175], "900 K": [-819, -621, -423, -230]}, "seebeck_coefficient_by_axis_microvolt_per_K": {"a": {"300 K": [-727, -529, -331, -133], "600 K": [-790, -592, -393, -197], "900 K": [-832, -634, -435, -239]}, "c": {"300 K": [-718, -519, -320, -118], "600 K": [-777, -579, -381, -184], "900 K": [-821, -622, -424, -228]}}, "conductivity_over_relaxation_time_1e18_per_ohm_m_s": {"300 K": [0.0051, 0.051, 0.5, 4.1], "600 K": [0.0029, 0.029, 0.28, 2.5], "900 K": [0.0021, 0.021, 0.2, 1.9]}, "conductivity_over_relaxation_time_by_axis_1e18_per_ohm_m_s": {"a": {"300 K": [0.0035, 0.035, 0.34, 2.8], "600 K": [0.0021, 0.02, 0.2, 1.8], "900 K": [0.0015, 0.015, 0.15, 1.4]}, "c": {"300 K": [0.0084, 0.084, 0.82, 6.5], "600 K": [0.0045, 0.045, 0.44, 3.8], "900 K": [0.0031, 0.031, 0.31, 2.9]}}, "fermi_level_above_the_conduction_band_bottom_eV": {"300 K": [-0.17, -0.11, -0.05, 0.02], "600 K": [-0.39, -0.27, -0.15, -0.02], "900 K": [-0.63, -0.45, -0.27, -0.08]}, "conductivity_mass_in_electron_masses": {"300 K": [5.5, 5.5, 5.6, 7.0], "600 K": [9.9, 9.9, 10, 11], "900 K": [14, 14, 14, 15]}, "seebeck_mass_in_electron_masses": {"300 K": [5.9, 5.9, 5.8, 4.8], "600 K": [4.7, 4.7, 4.7, 4.4], "900 K": [4.4, 4.4, 4.4, 4.3]}, "highest_power_factor_over_relaxation_time_1e10_W_per_m_K2_s": {"300 K": 7.9, "600 K": 9.0, "900 K": 10}, "doping_at_that_power_factor_per_cm3": {"300 K": 4e+20, "600 K": 1e+21, "900 K": 1e+21}, "seebeck_coefficient_at_that_power_factor_microvolt_per_K": {"300 K": -195, "600 K": -193, "900 K": -234}, "gap_of_these_bands_eV": 5.75}, "structure": {"cell": {"a": 8.877, "c": 22.802}, "sites": [["Ag", "6b", 0, 0, 0], ["Zr", "12c", 0, 0, 0.1449], ["P", "18e", 0.2896, 0, 0.25], ["O", "36f", 0.0156, 0.1992, 0.1951], ["O", "36f", 0.0248, 0.1957, 0.9127]], "relaxed_in": "r²SCAN", "starting_structure": "a calculated one from the Materials Cloud three-dimensional crystals database, as copied in the data set Massive Atomic Diversity"}, "ground_state": {"method": "r²SCAN", "program": "dft", "energy_above_hull_meV_per_atom": 0, "magnetic_order": "none"}, "notes_on_the_results": {"notes": ["The electrons are so heavy that they may hop rather than move in bands, which the calculation assumes.", "The bands are r²SCAN's, corrected by a fit to HSE06's own levels at 33 k-points. Near the edges the fit misses a point that is left out of it by about 7 meV, on average.", "The bands have a gap of 5.75 eV, against a gap of 4.35 eV in r²SCAN with spin–orbit coupling.", "Within 0.3 eV of their bottom, the conduction bands have minima at Γ (one valley, shared by 2 bands), at a point near k = (0.35, 0.29, 0.5) (one valley, 0.10 eV higher), at Γ (one valley, 0.14 eV higher), at Γ (one valley, 0.19 eV higher) and further off at other points. Here k is in the reciprocal axes of the conventional cell. Valleys with a barrier of under 15 meV between them count as one.", "The highest power factor is sought among the dopings of 10¹⁷ to 10²¹ per cm³ that give the coefficient the carriers' own sign, and leave the Fermi level within 0.5 eV of the gap. At 900 K it is still rising at one of those limits."]}, "run_times": {"this_property": ["r²SCAN+SOC single point with band energies, 5 runs (36 atoms, 25 k-points): from 16 s (bands at 4 k-points) to 56 s (bands at 27 k-points) on 16 vCPUs (AMD EPYC), summing to 2.5 min.", "Gaussian-process model of a hybrid's correction to the bands, 4 runs: 1 to 2 s each on 4 vCPUs (AMD EPYC), summing to 5 s.", "HSE06+SOC single point with band energies, 5 runs (36 atoms, 2×2×2 k-mesh, light settings): from 2.1 min (bands at 5 k-points) to 2.4 min (bands at 6 k-points) on 32 vCPUs, summing to 11 min.", "BoltzTraP2, band interpolation and Boltzmann transport (36 atoms, 29 bands, 34 irreducible k-points): 7 s on 4 vCPUs (AMD EPYC).", "BoltzTraP2, band interpolation and search for valleys (36 atoms, 29 bands, 34 irreducible k-points): 2 s on 4 vCPUs (AMD EPYC).", "Together these used 6.7 vCPU-hours."]}}